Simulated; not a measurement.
{"formula": "Na3ScAl2Se6", "space_group": "C2/m", "property": "refractive index and optical absorption", "method": {"name": "r²SCAN by independent particles, moved to HSE06's gap, without excitons, local fields, phonons or spin–orbit coupling", "program": "dft", "known_error": "In our tests on 54 crystals with direct gaps over 1.2 eV, it missed the refractive index measured below the gap by 3% on average, while Abbe numbers were about a quarter too high, and absorption near the edge was often only half the measured."}, "notes": ["The onsets share the error of HSE06's gap. In our tests on 150 semiconductors to which it gave 1 to 4 eV, HSE06 missed the measured gap by 0.3 eV on average, and was up to about 1 eV too narrow in ionic ones.", "The remaining notes are on the crystal's structure and ground state.", "The gap in r²SCAN is typically 20 to 30% too narrow, by our tests."], "caution": "Some of these results are doubtful; see the notes after them.", "structure": {"cell": {"a": 6.614, "b": 11.459, "c": 7.222, "beta": 107.82}, "sites": [["Na", "2a", 0, 0, 0], ["Na", "4g", 0, 0.337, 0], ["Sc", "2d", 0, 0.5, 0.5], ["Al", "4h", 0, 0.1673, 0.5], ["Se", "4i", 0.2218, 0, 0.7089], ["Se", "8j", 0.244, 0.3261, 0.7093]], "relaxed_in": "r²SCAN", "starting_structure": "a calculated one from the Alexandria database"}, "values": {"refractive_index_at_long_wavelengths": 2.45, "electronic_permittivity": 6.0, "refractive_index_at_589_nm": 2.62, "refractive_index_at_589_nm_by_polarisation": {"perpendicular to the ab plane": 2.46, "along a": 2.7, "along b": 2.7}, "birefringence_at_long_wavelengths": 0.164, "birefringence_at_589_nm": 0.244, "abbe_number": null, "onset_of_direct_absorption_at_1_per_μm_eV": 2.75, "onset_above_band_gap_eV": 0.27, "onset_of_direct_absorption_at_10_per_μm_eV": 3.2, "direct_absorption_at_589_nm_per_μm": 0, "efficiency_of_an_ideal_solar_cell_0.5_μm_thick_by_direct_absorption_percent": 7.0}, "ground_state": {"method": "r²SCAN", "program": "dft", "energy_above_hull_meV_per_atom": 56, "magnetic_order": "none"}, "notes_on_the_results": {"notes": ["Every transition is moved up by 0.50 eV, which makes the least direct gap 2.74 eV, as in HSE06. The band gap in HSE06 is 2.48 eV, and without phonons nothing is absorbed between the two.", "The transition across r²SCAN's least direct gap, at Γ, is allowed: its Kane energy 2|p|²/m is 3.26 eV, as a mean over polarisations. That is summed over the 2 transitions within about 0.03 eV of the lowest.", "Some polarisation reaches 1 per μm at 2.74 eV, and at 3.15 eV all of them do, a spread of 0.42 eV. The first polarisation lies along a and the last perpendicular to the ab plane, 89° apart.", "Up to 10 eV, the mean ε₂, smoothed by 0.1 eV, has peaks of 10 at 6.6 eV and 9.2 at 7.9 eV.", "The mean index rises by 0.1815 from 656 to 486 nm, for an Abbe number of 9.0, which doesn't count, since the crystal absorbs at or near those wavelengths.", "Sunlight (AM1.5G) offers 6.5 mA/cm² above the band gap of 2.48 eV, of which a film 500 nm thick on a mirror, with no reflection at its front, absorbs 3.5 by direct transitions. With only the radiative loss of a perfect absorber with that gap, a film's efficiency would be 7.0%.", "Spin–orbit coupling, which is left out, narrows the least direct gap by 0.15 eV, and may move the onsets by as much."]}, "run_times": {"this_property": ["HSE06 single point with band energies (12 atoms, 36 k-points, bands at 4 k-points): 16 s on 16 vCPUs (Intel Xeon).", "r²SCAN single point with independent-particle optics (12 atoms, 80 k-points, 125 bands, k·p interpolation between the k-points): 1.9 min on 4 vCPUs (Intel Xeon).", "r²SCAN single point with independent-particle optics (12 atoms, 80 k-points, 1 k-point for the optics, 26 empty bands): 38 s on 4 vCPUs (Intel Xeon).", "Together these used 15 vCPU-minutes."]}}